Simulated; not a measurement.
{"formula": "Cu2RhO2(SeO4)", "space_group": "C2/c", "property": "relaxed structure and formation energy", "method": {"name": "r²SCAN+U (U = 3 eV on Cu)", "program": "dft", "known_error": "On oxides, oxysalts and halides of mono- and divalent Cu in our tests, each left out of the fit of its elements' energies, it missed measured formation enthalpies by 0.02 eV per atom on average. Its competing phases and elements may have used any of our builds. Put on one zero, their energies agreed within 0.13 meV per atom in nine of ten, but about one magnetic run in fifty ended in another state."}, "notes": ["The hull is built from a list of measured and predicted phases of these elements, in the same method. Most of those were relaxed by a learned potential and then loosely by DFT, which in a few left the potential's cell as it was.", "The energies of the metals with a U, and of O₂, F₂ and Cl₂, each have a shift that is fitted to measured formation enthalpies.", "The states at the Fermi level are averaged over about 0.1 eV.", "A label such as O1 counts that element's sites, in the structure's order.", "The formation energy is relative to Cu's fitted energy, fcc Rh, trigonal Se and O₂'s fitted energy.", "Our list of phases has no other structure of this formula, so none was compared.", "r²SCAN+U can choose the wrong magnetic order, or give one to a crystal that really has none."], "caution": "Some of these results are doubtful; see the notes after them.", "values": {"formation_energy_eV_per_atom": -0.773, "energy_above_hull_meV_per_atom": 151, "band_gap_eV": 0.0, "states_at_fermi_level_per_eV_per_atom": 0.41, "unenhanced_sommerfeld_coefficient_mJ_per_K2_per_mol_of_atoms": 0.96, "density_g_per_cm3": 6.05, "volume_Å3_per_atom": 11.11, "magnetic_order": "ferromagnetic", "kind_of_order_is_decided_in_this_method": false, "net_moment_μB_per_formula_unit": 1.0, "dimensions_of_bonding": 3, "is_polar": false, "nearest_neighbours_Å": {"Se–O": 1.7, "Cu–O": 1.91, "Rh–O": 1.97}, "neighbours": {"Cu": "4 O at 1.91 to 2.07 Å [CuO₄ tetrahedron, angles 100 to 131°]", "Rh": "6 O (2 at 1.97, 2 at 1.98 and 2 at 2.00 Å) [RhO₆ octahedron, angles 81 to 102°]", "Se": "6 O (2 at 1.70, 2 at 1.90 and 2 at 2.26 Å, the nearest two 105° apart)", "O1": "1 Se at 1.90 Å, 1 Cu at 1.91 Å and 1 Rh at 1.97 Å", "O2": "1 Cu at 1.94 Å, 2 Rh at 1.98 and 2.00 Å and 1 Se at 2.26 Å", "O3": "1 Se at 1.70 Å and 2 Cu at 2.06 and 2.07 Å"}, "shortest_distances_of_other_pairs_Å": {"Rh–Rh": 3.03, "Cu–Cu": 3.18, "Cu–Rh": 3.34}, "lowest_mixture_of_other_formulas": [{"formula": "Cu2O(SeO3)", "space_group": "P2_1/c", "share_of_atoms": 0.7, "formation_energy_eV_per_atom": -0.869, "structure_is_from": "the Materials Project"}, {"formula": "RhO2", "space_group": "P4_2/mnm", "share_of_atoms": 0.3, "formation_energy_eV_per_atom": -1.055, "structure_is_from": "the Materials Project"}], "energy_above_that_mixture_meV_per_atom": 151}, "structure": {"cell": {"a": 9.69, "b": 8.889, "c": 5.19, "beta": 96.23}, "sites": [["Cu", "8f", 0.1978, 0.1035, 0.2946], ["Rh", "4e", 0, 0.4124, 0.25], ["Se", "4e", 0, 0.7822, 0.25], ["O", "8f", 0.1, 0.253, 0.0811], ["O", "8f", 0.1054, 0.4211, 0.5993], ["O", "8f", 0.1226, 0.101, 0.6506]], "relaxed_in": "r²SCAN+U (U = 3 eV on Cu)", "before_relaxation": {"source": "a calculated one from the Alexandria database", "space_group": "C2/c", "cell": {"a": 9.76, "b": 9.048, "c": 5.303, "beta": 98.42}, "sites": [["Cu", "8f", 0.1913, 0.0983, 0.3115], ["Rh", "4e", 0, 0.4113, 0.25], ["Se", "4e", 0, 0.781, 0.25], ["O", "8f", 0.1034, 0.2527, 0.0983], ["O", "8f", 0.1082, 0.4227, 0.6035], ["O", "8f", 0.1223, 0.0965, 0.6565]]}}, "notes_on_the_results": {"notes": ["DFT reaches this structure both by itself and after a learned potential has taken the relaxation's first steps. No distortion of lower symmetry was looked for, except any that an order of spins or orbitals brings, so the crystal may be unstable against one.", "Through its 4 O, Cu shares corners with 2 Cu (Cu–O–Cu 101°), 3 Rh and 4 Se. Through its 6 O, Rh shares edges with 2 Rh and 3 Se, and corners with 6 Cu. Through its 6 O, Se shares edges with 3 Rh, and corners with 8 Cu.", "The magnetic order is undecided, since the lowest states are too close to rank with confidence.", "Occupations of the d shells' natural orbitals, out of 1 for each spin, with U = 3 eV on Cu: Cu, majority 1.00, 0.99 × 3, 0.98 and minority 0.99 × 2, 0.98 × 2, 0.66.", "The electrons with a U may settle in several states, and this is the lowest that a search found in this cell.", "The crystal comes out as a metal with its U, which suits insulators: a U favours moments, and an order of charges or orbitals that would open a gap can be missed."]}, "run_times": {"relaxation_and_ground_state": ["The learned potential PET-MAD, first guess at the structure, which DFT may not use (20 atoms): 17 s on 4 vCPUs (AMD EPYC).", "r²SCAN+U single point, 7 runs (20 atoms): from 17 s (30 k-points, spin-polarised, light settings) to 27 s (48 k-points, spin-polarised) on 4 vCPUs (AMD EPYC), summing to 2.7 min.", "r²SCAN+U single point, 13 runs (spin-polarised): from 13 s (20 atoms, 128 k-points, light settings) to 4.9 min (80 atoms, 112 k-points) on 16 vCPUs (AMD EPYC), summing to 12 min.", "r²SCAN+U search for the lowest filling of the orbitals, 3 runs (20 atoms, 12 k-points, spin-polarised, light settings): 23 s to 2.7 min each on 4 vCPUs (AMD EPYC), summing to 5.3 min.", "r²SCAN+U relaxation, 4 runs (spin-polarised): from 25 s (20 atoms, 64 k-points, 7 steps) to 6.0 min (80 atoms, 60 k-points, 5 steps) on 16 vCPUs (AMD EPYC), summing to 9.8 min.", "r²SCAN+U single point with band energies, 2 runs (20 atoms, 448 k-points, spin-polarised): 39 s (bands at 13 k-points) and 65 s (bands at 298 k-points) on 16 vCPUs (AMD EPYC).", "Together these used 6.8 vCPU-hours."]}}